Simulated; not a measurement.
{"formula": "Na2CoGaO4", "space_group": "R-3m", "property": "refractive index and optical absorption", "method": {"name": "r²SCAN+U by independent particles, moved to HSE06's gap, without excitons, local fields, phonons or spin–orbit coupling", "program": "dft"}, "notes": ["The onsets share the error of HSE06's gap. In our tests on eight compounds of Cr, Fe, Co or Ni without moments, HSE06's gap was always wider than the measured one, by 0.5 to 2.3 eV, about as much as it lay above plain r²SCAN's.", "Coordinates of k are in the reciprocal axes of the conventional cell.", "The remaining notes are on the crystal's structure and ground state.", "In a compound of low-spin Fe, Co or Ni without moments, the gap in r²SCAN+U can be too wide as well as too narrow."], "caution": "Some of these results are doubtful; see the notes after them.", "structure": {"cell": {"a": 2.93, "c": 31.448}, "sites": [["Na", "6c", 0, 0, 0.2518], ["Co", "3a", 0, 0, 0], ["Ga", "3b", 0, 0, 0.5], ["O", "6c", 0, 0, 0.1327], ["O", "6c", 0, 0, 0.3643]], "relaxed_in": "r²SCAN+U (U = 2.3 eV on Co)", "starting_structure": "a calculated one, made by putting other elements into a structure from the Materials Project or the Crystallography Open Database and relaxing it with the learned potential PET-OMat"}, "values": {"refractive_index_at_long_wavelengths": 1.95, "electronic_permittivity": 3.81, "refractive_index_at_589_nm": 2.0, "refractive_index_at_589_nm_by_polarisation": {"across c": 2.07, "along c": 1.87}, "birefringence_at_long_wavelengths": 0.168, "birefringence_at_589_nm": 0.192, "abbe_number": 24, "onset_of_direct_absorption_at_1_per_μm_eV": 4.38, "onset_above_band_gap_eV": 0.12, "onset_of_direct_absorption_at_10_per_μm_eV": 4.49, "direct_absorption_at_589_nm_per_μm": 0, "efficiency_of_an_ideal_solar_cell_0.5_μm_thick_by_direct_absorption_percent": 0.0}, "ground_state": {"method": "r²SCAN+U", "program": "dft", "energy_above_hull_meV_per_atom": 14, "magnetic_order": "none"}, "notes_on_the_results": {"notes": ["The shift to HSE06's gap, of 1.34 eV, is probably set by d or f levels. It would then be false for the other transitions, and this spectrum far from the real one.", "Every transition is moved up by 1.34 eV, which makes the least direct gap 4.38 eV, as in HSE06. The band gap in HSE06 is 4.26 eV, and without phonons nothing is absorbed between the two.", "The transition across r²SCAN+U's least direct gap, at a point near k = (0, 0.22, 0.94), is weak: its Kane energy 2|p|²/m is 0.19 eV, as a mean over polarisations (0.18 across c and 0.20 along c). The first transition at that point whose mean Kane energy is 1 eV or more lies 1.10 eV higher.", "Up to 11 eV, the mean ε₂, smoothed by 0.1 eV, has 5 peaks, of which the lowest in energy and the most prominent are 5.0 at 5.5 eV, 3.9 at 6.9 eV, 4.2 at 7.5 eV and 2.5 at 9.0 eV.", "If this gap lies between the filled and the empty d levels of Co, HSE06 may overstate it, since in pyrite it sets such levels over 1 eV farther apart than GW does (Zhang and Jiang, 2021, Front. Chem. 9, 747972). The onsets would then be too high, and the index too low."], "on_the_method": {"known_error": "In our test on pyrite, in which so large a shift was set by d levels, this method put the edge of absorption over 1 eV too high."}}, "run_times": {"this_property": ["HSE06 single point with band energies (8 atoms, 128 k-points, bands at 4 k-points): 16 s on 16 vCPUs (Intel Xeon Platinum 8259CL).", "r²SCAN+U single point with independent-particle optics (8 atoms, 675 k-points, 61 bands, k·p interpolation between the k-points): 18 s on 4 vCPUs (AMD EPYC).", "r²SCAN+U single point with independent-particle optics (8 atoms, 675 k-points, 1 k-point for the optics, 17 empty bands): 9 s on 4 vCPUs (AMD EPYC).", "Together these used 6.1 vCPU-minutes."]}}